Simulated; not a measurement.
{"subject": "Diffusion of one W adatom on W(110) with Al in a quarter of its top layer", "series": ["Adatoms on W(110) with Al in a quarter of its top layer, in which the adatom changes", "W adatoms on W(110), with a solute in a quarter of its top layer, in which the solute changes"], "substrate": "The cell has Al₄W₆₀ and one adatom, in 10.95 × 10.95 Å at 109°, and is 22.2 Å high. It was cut from the bcc crystal (a = 3.162 Å in r²SCAN+rVV10), with close-packed rows along x, and its lowest 32 atoms are held. The added element's arrangement is a chosen model, p(2×2), and wasn't compared with others, such as mixed, clustered or misfitted ones. The clean slab was relaxed in each semilocal method, also from one random shake, which found nothing lower by over 0.02 eV. No other reconstruction was tried, whatever the real face does.", "method": {"r²SCAN+rVV10": "Plane-wave PAW in the DFT code, with a cutoff of 450 eV (the middle of a smooth one), 3 × 3 k-points centred on Γ, Gaussian smearing of 0.15 eV extrapolated to zero, and a dipole correction. Spin is collinear, with a free moment. Each site and saddle is converged to 0.03 eV/Å on DFT's own forces, and each saddle's DFT curvature along its path is negative or nearly zero, unless a doubt says otherwise. Forces had an SCF tolerance of 1e-6 eV an atom, which is looser than the default. Each energy had the default, and the program's search for lower electronic states.", "PBEsol": "Converged in the same way at its own lattice constant (-0.2%), with a cutoff of 420 eV. Its points began at r²SCAN+rVV10's, and it had no search of its own for other sites or paths.", "RPBE": "Converged in the same way at its own lattice constant (+1.1%), with a cutoff of 420 eV. Its points began at r²SCAN+rVV10's, and it had no search of its own for other sites or paths.", "search": "The learned potential PET-MAD-S v1.6.0 and then PET-OMAD-S v1.0.0, corrected to this case's 21 r²SCAN+rVV10 points, proposed the structures. From 14 unlike places it found 2 sites and traced 4 paths between sites, and 2 exchanges with one surface atom, of which DFT followed the lowest if it came within about 0.6 eV of the hops. Every energy here is DFT's, but which sites a saddle joins, and the stability of each point in other directions, rest on that corrected potential. An exchange that DFT didn't follow can still end far below the adatom's lowest site.", "left_out": "The energies have no zero-point or thermal part, and no spin–orbit coupling. The cell is neutral, and the surface has no defects but those named."}, "known_errors": ["No measurement on a strained, capped, alloyed or partly covered metal was compared. Against 87 measured barriers on flat faces, mostly of metals, r²SCAN+rVV10's median error is 26% (0.08 eV), more often too high than too low, which misses our mark of 20%. Between cases that share an adatom or a substrate and differ by over 0.1 eV, it has the right order in 169 of 186 pairs, with a mean error of 47% of the mean difference. The measurements have errors too, and those of different laboratories sometimes differ severalfold. On the 67 that all three have, the median errors are 25% in r²SCAN+rVV10, 26% in PBEsol and 19% in RPBE.", "Against 26 measured adsorption energies of metal atoms, nearly all on metals, r²SCAN+rVV10's median error is 26% (0.53 eV; always guessing the measured median gives 15%), and it binds too strongly in 21. That misses our mark of 10%.", "A harder search from other starts, begun on another potential, was made for 24 random cases of this sort. It changed none of 31 barriers by over 0.03 eV, and 2 more had a value in only one of the searches. Rearranged structures are only met by chance, and it met one over 0.1 eV below the usual search's lowest in 1 of those cases. In one its lowest site was 1.6 eV (20%) higher.", "In 15 random cases on flat metals, two more layers with a finer k-mesh and more vacuum changed barriers by a mean of 0.01 eV (2% of their mean size) and at most 0.03 eV, and adsorption energies by a mean of 0.04 eV (1% or less of their mean size) and at most 0.14 eV. In 1 case the larger cell gave no barrier. In one more the two cells' lowest sites were unlike structures, 2.8 eV apart.", "In 11 random cases on flat metals, a wider cell changed barriers by a mean of 0.01 eV (3% of their mean size) and at most 0.07 eV, and adsorption energies by a mean of 0.04 eV (1% of their mean size) and at most 0.11 eV. In one more the two cells' lowest sites were unlike structures, 1.1 eV apart."], "meanings": "An adsorption energy is from the clean slab and the free atom, and is negative where the atom binds. A barrier for hopping is the highest saddle on the lowest route that was found from the adatom's lowest site to a copy of it, less that site's energy. A structure counts as rearranged, and not as a site, if an atom of the slab has left its place, or if the adatom lies over 2 Å below where it would touch the slab from above (by covalent radii).", "energies_eV": {"barrier for hopping, in the easiest direction": {"r²SCAN+rVV10": 1.799, "PBEsol": 1.851, "RPBE": 1.751}, "adsorption energy": {"r²SCAN+rVV10": -6.543, "PBEsol": -7.386, "RPBE": -6.143}}, "agreement_between_methods": ["The barrier for hopping spans 0.100 eV among these 3 methods, or 6% of their mean size.", "The adsorption energy spans 1.243 eV among these 3 methods, or 19% of their mean size.", "They agree on the sign of each energy that more than one of them gives."], "rates_per_second": {"about": "At 25, 100, 250 and 400 °C, for crossing one copy of that saddle from the site that its barrier counts from, by transition-state theory with no tunnelling or recrossing. Every method takes r²SCAN+rVV10's prefactors, which treat the adatom alone, on a held slab, as a quantum harmonic oscillator. The prefactors haven't been checked against measurements, and an error of 0.1 eV in a barrier changes a rate 49-fold at 25 °C and 5.6-fold at 400 °C.", "hopping, in the easiest direction": {"prefactor": "2.2e12, 2.2e12, 2.2e12, 2.2e12 (from vibrations of 2.1, 3.3 and 5.7 THz at the site, and 3.4 and 5.3 THz across the saddle)", "r²SCAN+rVV10": "8.5e-19, 1.1e-12, 1.0e-5, 7.4e-2", "PBEsol": "1.1e-19, 2.2e-13, 3.2e-6, 3.0e-2", "RPBE": "5.5e-18, 4.9e-12, 2.9e-5, 1.7e-1", "fastest_over_slowest": "49, 22, 9.2, 5.6"}}, "routes_in_r²SCAN+rVV10": {"barrier for hopping, in the easiest direction": "Routes of this height span the whole plane. On the corrected potential one of them has 2 moves, of 3.1 and 2.4 Å, and advances by (-1.8, 5.2) Å."}, "sites_and_saddles_in_r²SCAN+rVV10": {"lowest site": {"place": "0.4 Å from a long bridge (the lattice's own site)", "nearest_neighbours_A": "2 W at 2.46, 1 W at 2.61", "height_over_the_clean_slab's_outermost_atom_A": 1.61, "most_displaced_atom_of_the_slab": "Al, by 0.11 Å", "adatom's_Bader_charge_e": -0.37, "adatom's_Hirshfeld_moment_muB": 0.0, "change_in_the_work_function_eV": -0.51, "atoms_around_the_adatom_A": "W 0.00 0.00 0.00; W -0.65 -1.53 -1.81; W 1.22 1.12 -1.81; W -1.57 1.11 -1.77; Al 2.08 -1.47 -1.52; W 0.32 -0.23 -3.98; Al -3.40 -1.50 -1.63; Al 0.28 3.70 -1.63"}, "saddle of the hop": {"energy_over_the_lowest_site_eV": 1.799, "place": "0.2 Å from a short bridge", "nearest_neighbours_A": "1 W at 2.34, 1 Al at 2.43", "height_over_the_clean_slab's_outermost_atom_A": 1.62, "most_displaced_atom_of_the_slab": "Al, by 0.38 Å", "adatom's_Bader_charge_e": -0.66, "adatom's_Hirshfeld_moment_muB": 0.69, "cell's_moment_muB": 0.88, "change_in_the_work_function_eV": -0.42, "adatom's_rough_share_of_the_motion_along_the_path": 0.87, "atoms_around_the_adatom_A": "W 0.00 0.00 0.00; W -1.52 0.15 -1.78; Al 1.47 0.14 -1.93; W -0.55 -2.36 -1.77; W 0.35 2.58 -1.70; W 2.16 -2.44 -1.79; W -2.40 2.76 -1.84; W 0.32 -1.14 -4.00"}, "other site 1": {"energy_over_the_lowest_site_eV": 0.399, "place": "a long bridge (the lattice's own site)", "nearest_neighbours_A": "1 W at 2.44, 1 Al at 2.51, 2 W at 2.60", "height_over_the_clean_slab's_outermost_atom_A": 1.44, "most_displaced_atom_of_the_slab": "Al, by 0.33 Å", "adatom's_Bader_charge_e": -0.75, "adatom's_Hirshfeld_moment_muB": 0.0, "change_in_the_work_function_eV": -0.41, "atoms_around_the_adatom_A": "W 0.00 0.00 0.00; W 1.03 1.45 -1.67; Al -1.12 -1.58 -1.60; W -1.74 1.15 -1.55; W 1.66 -1.25 -1.55; W -0.03 -0.04 -3.81"}}, "clean_surface": {"work_function_eV": {"r²SCAN+rVV10": 4.83, "PBEsol": 4.8, "RPBE": 4.56}, "top_layer's_d_band_centre_from_the_Fermi_level_eV": {"r²SCAN+rVV10": {"W": 0.07}}}, "free_atom": {"moment_muB": {"r²SCAN+rVV10": 6.0, "PBEsol": 6.0, "RPBE": 6.0}, "note": "Each is that method's lowest state, while the real atom has 4 unpaired electrons (by ASE's table)."}, "run_times": ["r²SCAN+rVV10 relaxation of a bulk metal in the DFT code (1 atoms): 9 s on 8 vCPUs (AMD EPYC).", "r²SCAN+rVV10 relaxation of a clean slab (64 atoms): 420 s on 16 vCPUs (AMD EPYC).", "search for sites and paths on the learned potential PET-MAD-S v1.6.0 (65 atoms): 353 s on 8 vCPUs (AMD EPYC).", "r²SCAN+rVV10 single points that steer the search in the DFT code, 6 runs (65 atoms): 110 to 474 s each on 16 vCPUs (AMD EPYC, AMD EPYC 9755, Intel Xeon, Intel Xeon 6975P-C, Intel Xeon Platinum 8375C).", "search for sites and paths on the learned potential PET-OMAD-S v1.0.0, corrected to the DFT points so far, 2 runs (65 atoms): 216 to 220 s each on 8 vCPUs (AMD EPYC).", "r²SCAN+rVV10 points that settle a minimum, and its search for lower states, in the DFT code, 2 runs (65 atoms): 536 to 707 s each on 16 vCPUs (AMD EPYC).", "r²SCAN+rVV10 points that settle a saddle, and its search for lower states, in the DFT code (65 atoms): 844 s on 16 vCPUs (Intel Xeon).", "r²SCAN+rVV10 single point of a clean slab, with the search for lower states, in the DFT code (64 atoms): 688 s on 16 vCPUs (Intel Xeon).", "r²SCAN+rVV10 states of a free atom in the DFT code (1 atoms): 31 s on 8 vCPUs (AMD EPYC).", "r²SCAN+rVV10 single points for the adatom's vibrations in the DFT code, 2 runs (65 atoms): 423 to 1,247 s each on 16 vCPUs (AMD EPYC 9755, Intel Xeon).", "PBEsol relaxation of a bulk metal in the DFT code (1 atoms): 8 s on 8 vCPUs (AMD EPYC).", "PBEsol relaxation of a clean slab, 2 runs (64 atoms): 23 to 353 s each on 16 vCPUs (AMD EPYC, Intel Xeon).", "PBEsol single point of a clean slab, with the search for lower states, in the DFT code (64 atoms): 260 s on 16 vCPUs (Intel Xeon).", "PBEsol states of a free atom in the DFT code (1 atoms): 13 s on 8 vCPUs (AMD EPYC).", "PBEsol points that settle a minimum, and its search for lower states, in the DFT code (65 atoms): 291 s on 16 vCPUs (Intel Xeon).", "PBEsol points that settle a saddle, and its search for lower states, in the DFT code (65 atoms): 699 s on 16 vCPUs (Intel Xeon 6975P-C).", "RPBE relaxation of a bulk metal in the DFT code (1 atoms): 7 s on 8 vCPUs (AMD EPYC).", "RPBE relaxation of a clean slab, 2 runs (64 atoms): 19 to 207 s each on 16 vCPUs (AMD EPYC).", "RPBE single point of a clean slab, with the search for lower states, in the DFT code (64 atoms): 203 s on 16 vCPUs (AMD EPYC).", "RPBE states of a free atom in the DFT code (1 atoms): 13 s on 8 vCPUs (AMD EPYC).", "RPBE points that settle a minimum, and its search for lower states, in the DFT code (65 atoms): 311 s on 16 vCPUs (AMD EPYC).", "RPBE points that settle a saddle, and its search for lower states, in the DFT code (65 atoms): 1,026 s on 16 vCPUs (Intel Xeon 6975P-C)."]}